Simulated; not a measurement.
{"formula": "CsSnF3", "space_group": "Pnma", "property": "elastic stiffness", "method": {"name": "r²SCAN, from the stresses under strains of about 1% with the atoms relaxed, at 0 K", "program": "dft", "known_error": "In our tests of r²SCAN on semiconductors and insulators without moments, the bulk modulus was typically 6% from the measured one (167 crystals), and the shear modulus 4%, mostly too high (57)."}, "notes": ["The constants are the independent ones, in Voigt's notation, with x along a and y in the plane of a and b.", "The first three moduli are a polycrystal's, as Hill's means of Reuss's and Voigt's bounds, and they give the sound speeds and the Debye temperature. The hydrostatic bulk modulus is a single crystal's, in the limit of zero pressure. The minimum conductivity is Cahill's estimate of what vibrations alone would carry in the same solid fully disordered, at high temperature, and isn't the crystal's.", "An elastically stable crystal can still have unstable vibrations.", "The values leave out spin–orbit coupling.", "The remaining notes are on the crystal's structure and ground state.", "The gap of a halide in r²SCAN is typically 25 to 35% too narrow, by our tests."], "caution": "Some of these results are doubtful; see the notes after them.", "values": {"bulk_modulus_GPa": 17.1, "shear_modulus_GPa": 8.8, "young_modulus_GPa": 22.5, "poisson_ratio": 0.28, "elastically_stable": true, "elastic_constants_GPa": {"C11": 17.3, "C12": 14.3, "C13": 5.8, "C22": 68.9, "C23": 13.5, "C33": 31.2, "C44": 5.6, "C55": 5.5, "C66": 10.5}, "density_g_per_cm3": 4.58, "hydrostatic_bulk_modulus_GPa": 13.7, "bulk_modulus_bounds_GPa": [13.7, 20.5], "shear_modulus_bounds_GPa": [7.6, 9.9], "universal_anisotropy_index": 2.0, "bulk_over_shear_modulus": 1.95, "young_moduli_along_x_y_z_GPa": [14.0, 54.5, 27.9], "linear_compressibilities_along_x_y_z_per_TPa": [50.5, -0.45, 22.9], "longitudinal_sound_speed_km_per_s": 2.51, "transverse_sound_speed_km_per_s": 1.38, "mean_sound_speed_km_per_s": 1.54, "debye_temperature_K": 163, "minimum_lattice_thermal_conductivity_W_per_m_K": 0.37}, "structure": {"cell": {"a": 6.824, "b": 4.467, "c": 14.676}, "sites": [["Cs", "4c", 0.0408, 0.25, 0.1453], ["Sn", "4c", 0.451, 0.25, 0.8873], ["F", "4c", 0.0965, 0.25, 0.3663], ["F", "4c", 0.1879, 0.25, 0.9522], ["F", "4c", 0.2936, 0.25, 0.7688]], "relaxed_in": "r²SCAN", "starting_structure": "a measured one from the Crystallography Open Database"}, "ground_state": {"method": "r²SCAN", "program": "dft", "energy_above_hull_meV_per_atom": 10, "magnetic_order": "none"}, "notes_on_the_results": {"notes": ["The crystal is so anisotropic that its polycrystal's bulk modulus, and what follows from that, is only a rough guide.", "The remaining notes are on the crystal's structure and ground state.", "The crystal's relaxation began in space group P2_1/c with 20 atoms in the primitive cell, and ended within 0.03 Å of the higher symmetry of space group Pnma."]}, "run_times": {"this_property": ["r²SCAN relaxation in a fixed cell for the elastic constants, 9 runs (20 atoms, 48 k-points): from 11 s (1 step) to 31 s (7 steps) on 16 vCPUs (AMD EPYC), summing to 3.0 min."]}}